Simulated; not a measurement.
{"formula": "CaMgGeO4", "space_group": "Pnma", "property": "point defect", "of": {"defect": "Ge vacancy"}, "method": {"name": "r²SCAN supercell at one k-point, searched from several starting structures in PBEsol, corrected for its size, and set against HSE06's band edges", "program": "VASP 6.6.1, with our DFT code for the band edges and the permittivity, and pydefect 0.10.1 for the correction", "known_error": "This sort of defect wasn't checked systematically, but donors' levels deeper than 0.1 eV were 0.4 eV from measured ones on average, and anion vacancies' 0.6 eV; formation energies were 0.5 eV off for Schottky and Frenkel pairs, nearly all in halides, and a like calculation of neutral oxygen vacancies was 0.8 eV off."}, "notes": ["Charges from +4 to −4 were calculated, in a supercell of 112 atoms whose images lie 11.9 Å apart. There, at one mean-value k-point, away from Γ, VASP relaxed 67 defect structures with PBEsol, and then, with r²SCAN, the best at each charge that the defect held. A relaxation stops, often at its first step in the second functional, once it is predicted to gain under 4 meV more in the first or 8 meV in the second, and that gain is counted. One that runs out of steps may have up to 50 meV left. The size correction (after Kumagai and Oba) uses a static permittivity of 7.3 to 7.6 by axis.", "Only the nearest neighbours are listed, so longer bonds may be left out.", "The remaining notes are on the crystal's structure and ground state.", "The gap in r²SCAN is typically 20 to 30% too narrow, by our tests."], "caution": "Some of these results are doubtful; see the notes after them.", "structure": {"cell": {"a": 11.241, "b": 6.379, "c": 4.993}, "sites": [["Ca", "4c", 0.2255, 0.25, 0.488], ["Mg", "4a", 0, 0, 0], ["Ge", "4c", 0.42, 0.25, 0.9214], ["O", "4c", 0.0577, 0.25, 0.7559], ["O", "4c", 0.4209, 0.25, 0.2693], ["O", "8d", 0.1474, 0.5319, 0.2645]], "relaxed_in": "r²SCAN", "starting_structure": "a calculated one from the Materials Project"}, "values": {"stable_charges": null, "transition_levels": null, "formation_energy_with_fermi_level_at_valence_band_top_eV": null, "formation_energy_with_fermi_level_in_mid_gap_eV": null}, "ground_state": {"method": "r²SCAN", "program": "our DFT code", "energy_above_hull_meV_per_atom": 0, "magnetic_order": "none"}, "notes_on_the_results": {"notes": ["The band edges are HSE06's, by our DFT code, 5.6 eV apart. Aligned by the mean electrostatic potential, HSE06's valence-band top lies 0.81 eV below r²SCAN's, and its conduction-band bottom 0.31 eV above r²SCAN's, whose gap is 4.44 eV with the supercell's settings. Unless it is said below, a deep level stays put while those edges move, so its depth changes by that edge's shift.", "The defect's levels aren't settled, since at a charge of +4, +2, +1, 0, −1, −2 and −3 a run didn't finish or didn't settle.", "The study goes on without counting those runs of the defect, so none of the numbers below is settled. As the Fermi level rises through the gap, the defect's charge goes from +3 to +2, then +1, then 0, then −3, then −4. (+3/+2) lies 0.09 eV above the valence-band top and 5.48 eV below the conduction-band bottom. (+2/+1) lies 1.33 eV above the valence-band top and 4.24 eV below the conduction-band bottom. (+1/0) lies 2.62 eV above the valence-band top and 2.95 eV below the conduction-band bottom. (0/−3) isn't settled: it comes out 3.47 eV above the valence-band top and 2.09 eV below the conduction-band bottom, but would move towards the trapped hole's level by as much as that one is too deep, divided by its change of charge. The crossing (0/−4) doesn't depend on that, and lies 3.88 eV above the valence-band top. (−3/−4) lies 5.12 eV above the valence-band top and 0.44 eV below the conduction-band bottom: its hole traps itself on a single O (one with 1 Ca and 2 Mg neighbours). That comes from the closed shell's own orbital, counted from the band edge, which avoids the self-interaction that spreads such a carrier. This level moves with that edge, so HSE06's shift is no part of its depth.", "At a charge of −4, its 4 nearest O (at first 1.74 to 1.78 Å away) move by 0.2 to 0.6 Å outwards. At a charge of 0, one O atom nearby moves 1.8 Å, into the empty site, and then has 2 O at 1.47 Å. At a charge of +1, with one unpaired electron and 73% of the atoms' spin on one O, one O atom nearby moves 1.9 Å, into the empty site, and then has 2 O at 1.44 Å. At a charge of +2, one O atom nearby moves 1.7 Å, into the empty site, and then has 2 O at 1.40 to 1.53 Å, while one other O atom moves 1.5 Å towards the site, and 4 atoms have between them formed 3 O–O bonds of 1.40 to 1.53 Å. At a charge of +3, with one unpaired electron and 87% of the atoms' spin on four O, one O atom nearby moves 2.0 Å, into the empty site, and then has 1 O at 1.31 Å, while one other O atom moves 1.7 Å towards the site, and 4 atoms have between them formed 2 O–O bonds of 1.32 Å. At a charge of −3 the defect has the trapped hole. 85% of its orbital is on one O. The O's 2 bonds to Mg, of 1.93 Å, lengthen by 0.09 Å, and its bond to Ca, of 2.17 Å, lengthens by 0.16 Å.", "Formation energy, not settled: 5.73 eV with the Fermi level in mid-gap (1.70 eV at the valence-band top and −0.98 eV at the conduction-band bottom), under the conditions of growth that favour the defect most, with a chemical potential, counted from the element at 0 K, of −3.88 eV for Ge, in equilibrium with O₂ gas at 1000 K and 1 bar, solid Mg₂GeO₄ from the Materials Project and solid MgO from the Materials Project. Under the conditions that favour it least, it costs 3.88 eV more. Where the energy is below zero, the defect would form until it had moved the Fermi level.", "At a charge of +1 the defect can capture an electron from the conduction-band bottom, which frees 2.95 eV. Its luminescence isn't settled, since its levels aren't, so these numbers are only for information. The atoms then move, by 2.5 amu^½ Å in mass-weighted distance, and give 1.48 eV to phonons, so the emission peaks at 1.47 eV. Of that relaxation, 0.35 eV is the correction for the cell's size, mostly for the ions' polarisation beyond it. The motion and its forces are only those within the cell. By the forces that set off that motion, the phonons' mean energy is 52 meV, and so the Huang–Rhys factor is 28. That makes the band 0.65 eV wide at half its height in the cold, and 0.75 eV at 300 K. The two states' parabolas cross 0.37 eV up, which is the classical barrier to capture without light. Any error in HSE06's gap passes into these energies.", "At a charge of +4, +2, +1, 0, −1, −2 and −3 at least one starting structure didn't settle, or rearranged the whole cell, and is left out. At a charge of −2 or above, the vacancy's holes can bond the anions around it in many ways. So further starting structures brought those anions together, or moved one towards the empty site. The most promising new structures, if any, were also relaxed in r²SCAN, and count where it finds them clearly lower. A still lower one isn't ruled out. That near the valence-band top, and at so high a charge, (+3/+2) may not lie in the gap at all, given the error of the correction for the cell's size."]}, "run_times": {"this_property": ["Our DFT code, r²SCAN single point (28 atoms, 24 k-points): 14 s on 4 vCPUs (AMD EPYC).", "Our DFT code, HSE06 single point with band energies (28 atoms, 18 k-points, bands at 1 k-point): 91 s on 16 vCPUs (Intel Xeon).", "Our DFT code, r²SCAN single point with band energies (28 atoms, 64 k-points, bands at 4 k-points): 25 s on 4 vCPUs (AMD EPYC).", "Our DFT code, r²SCAN DFPT Γ-point phonons, permittivity and Born charges with their ground state (28 atoms, 24 k-points, further k-points of its own for the field's response): 99 s on 16 vCPUs (AMD EPYC).", "pydefect, finite-size charge corrections, 58 runs: 2 to 4 s each on 4 vCPUs, summing to 2.4 min.", "Its runs, timed or not, include those on the perfect crystal, and any on an element, but not those behind its hull of competing phases."]}}